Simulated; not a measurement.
{"formula": "Hf2MnSi2", "space_group": "C2/m", "property": "orbital make-up of the electronic states", "method": {"name": "r²SCAN, with Löwdin's projections of the states", "program": "our DFT code", "known_error": "In our tests on 61 crystals, our DFT code and VASP agreed within 0.05 eV on a centre and 1 point on a share nine times in ten, but another choice of orbitals often changes a share by 10 to 60% of itself, and typically moves a centre by 0.1 eV, or by 0.3 for an early metal's d and 0.7 for a metal's p."}, "notes": ["Our DFT code projects the states on free atoms' orbitals, made orthogonal by Löwdin's method, and our own script averages over energy, so counts and shares are approximate.", "A shell's centre is the mean energy of the middle 80% of its filled states, over all its element's atoms, and its marks are the means around their 10% and 90% points. Its count includes its share of the bonds, so a formally empty shell has one too.", "Energies are from the Fermi level, and states are counted down to −12 eV, or −17 for Hf 5d and Si 3p. A shell may have gaps between its marks, so its centre is a mean and needn't be a level. Weight in a distant band can pull a mark far out, and the centre too.", "Densities of states are of both spins, and are converged to about 5%, except beside narrow peaks and in dips. Those at the Fermi level are averaged over about 0.1 eV, so beside a steep edge they take in its tail.", "The rest of the states lies in shells that aren't named, such as most elements' outer s, or in no orbital, as between the atoms. Most metals' empty p shells aren't projected on, so their neighbours' counts and shares take in part of that weight.", "These states are calculated without spin–orbit coupling, which would split Hf 5d.", "The remaining notes are on the crystal's structure and ground state.", "r²SCAN can give a metal moments that are too large, or that the real one lacks, and can choose the wrong order."], "values": {"filled_shells": {"Hf 5d": {"electrons_per_atom": 3.2, "centre_eV": -2.52, "lower_mark_eV": -6.9, "upper_mark_eV": -0.6}, "Mn 3d": {"electrons_per_atom": 5.9, "centre_eV": -2.46, "lower_mark_eV": -4.4, "upper_mark_eV": -0.7}, "Si 3p": {"electrons_per_atom": 3.0, "centre_eV": -3.8, "lower_mark_eV": -6.9, "upper_mark_eV": -1.6}}, "states_at_the_fermi_level_per_eV_per_atom": 0.53, "mean_states_per_eV_per_atom_in_ranges_from_the_fermi_level": {"−1.5 to 0 eV": 0.61, "−0.3 to 0 eV": 0.38, "0 to 0.3 eV": 0.52, "0 to 1.5 eV": 0.55}, "shares_at_the_fermi_level_percent": {"Hf 5d": 47, "Mn 3d": 37, "Si 3p": 8, "the rest": 7}, "states_at_the_fermi_level_per_eV_per_atom_of_its_element": {"Hf 5d": 0.63, "Mn 3d": 1.0, "Si 3p": 0.11}}, "structure": {"cell": {"a": 10.23, "b": 3.796, "c": 9.472, "beta": 118.7}, "sites": [["Hf", "4i", 0.0087, 0, 0.1786], ["Hf", "4i", 0.1935, 0, 0.6066], ["Mn", "4i", 0.2798, 0, 0.1278], ["Si", "4i", 0.3681, 0, 0.9332], ["Si", "4i", 0.4828, 0, 0.617]], "relaxed_in": "r²SCAN", "starting_structure": "a calculated one from the Open Quantum Materials Database"}, "ground_state": {"method": "r²SCAN", "program": "our DFT code", "energy_above_hull_meV_per_atom": 42, "magnetic_order": "antiferromagnetic"}, "notes_on_the_results": {"notes": ["Within 1.5 eV of the Fermi level the density of states, per eV and atom and averaged over about 0.1 eV, is highest (0.85) at +1.25 eV. It stays above half of that from −0.08 to +1.43 eV. Within 1.5 eV of the Fermi level it is lowest (0.35) at −0.20 eV."]}, "run_times": {"this_property": ["Our DFT code, r²SCAN single point with density of states (20 atoms, 180 k-points, 1,088-point k-mesh for the density of states, spin-polarised): 6.3 min on 16 vCPUs (AMD EPYC)."]}}